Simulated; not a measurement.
{"formula": "Sr5Co2F16", "space_group": "Ccce", "property": "orbital make-up of the electronic states", "method": {"name": "r²SCAN+U (U = 2.3 eV on Co), with Löwdin's projections of the states", "program": "our DFT code", "known_error": "In our tests on eleven compounds of Cr to Ni, VASP's U, which acts on other orbitals than our DFT code's, gave the d states 1 to 9 points more of the valence edge, in one made the lowest empty state another band's, and moved the d states' centre up by up to 0.4 eV and the anion's p down by up to 0.6 in the five where those were compared, while another choice of orbitals often changes a share by 10 to 60% of itself."}, "notes": ["Our DFT code projects the states on free atoms' orbitals, made orthogonal by Löwdin's method, and our own script averages over energy, so counts and shares are approximate.", "A shell's centre is the mean energy of the middle 80% of its filled states, over all its element's atoms, and its marks are the means around their 10% and 90% points. Its count includes its share of the bonds, so a formally empty shell has one too.", "What a shell has below the lowest energy that is counted, as in the 2s bands of N, O and F, is left out, so its count can be short.", "Energies are from the valence-band top, and states are counted down to −12 eV. A shell may have gaps between its marks, so its centre is a mean and needn't be a level. Weight in a distant band can pull a mark far out, and the centre too.", "The U lowers the filled states of the shell that it acts on and raises the empty ones, so these figures depend on its size.", "The shares of the highest filled and the lowest empty state are means over any states that are degenerate with them. Those within 0.3 eV can differ, since a flatter band nearby can outweigh that state.", "The rest of the states lies in shells that aren't named, such as most elements' outer s, or in no orbital, as between the atoms. Most metals' empty p shells aren't projected on, so their neighbours' counts and shares take in part of that weight.", "The empty d shell of Sr is projected on for the shares, and not for the counts.", "The d shell of Sr is wide enough to take in part of the neighbours' states, so its weight in the filled states can be too high.", "The remaining notes are on the crystal's structure and ground state.", "In our tests on five chlorides and bromides, the gap in r²SCAN with a U was up to 1.5 eV too narrow. We have tested no fluoride, whose gap may be several eV too narrow.", "r²SCAN+U can choose the wrong magnetic order, or give one to a crystal that really has none."], "caution": "The crystal's structure or ground state is in some doubt; see the notes after the results.", "structure": {"origin_choice": 2, "cell": {"a": 7.517, "b": 12.644, "c": 14.317}, "sites": [["Sr", "4a", 0, 0.25, 0.25], ["Sr", "8g", 0, 0.25, 0.5341], ["Sr", "8h", 0.25, 0, 0.1167], ["Co", "8h", 0.25, 0, 0.3668], ["F", "16i", 0.0391, 0.0893, 0.869], ["F", "16i", 0.1413, 0.0813, 0.463], ["F", "16i", 0.1684, 0.0869, 0.2691], ["F", "16i", 0.1874, 0.1983, 0.1008]], "relaxed_in": "r²SCAN+U (U = 2.3 eV on Co)", "starting_structure": "a guess, made by putting other elements into another crystal's structure, and relaxing or resizing it with learned potentials"}, "values": {"filled_shells": {"Co 3d": {"electrons_per_atom": 6.6, "centre_eV": -4.24, "lower_mark_eV": -6.3, "upper_mark_eV": -0.3}, "F 2p": {"electrons_per_atom": 5.7, "centre_eV": -1.73, "lower_mark_eV": -3.5, "upper_mark_eV": -0.7}}, "shares_within_0.3_eV_of_the_valence_band_top_percent": {"F 2p": 65, "Co 3d": 32, "Sr 4d": 1, "the rest": 1}, "shares_within_0.3_eV_of_the_conduction_band_bottom_percent": {"Co 3d": 87, "F 2p": 12, "the rest": 1}, "shares_of_the_highest_filled_state_percent": {"Co 3d": 50, "F 2p": 49, "the rest": 1}, "shares_of_the_lowest_empty_state_percent": {"Co 3d": 86, "F 2p": 12, "Sr 4d": 1, "the rest": 1}}, "ground_state": {"method": "r²SCAN+U", "program": "our DFT code", "energy_above_hull_meV_per_atom": 2, "magnetic_order": "antiferromagnetic"}, "notes_on_the_results": {"notes": ["The remaining notes are on the crystal's structure and ground state.", "The electrons with a U may settle in several states, and this is the lowest that a search found in this cell."]}, "run_times": {"this_property": ["Our DFT code, r²SCAN+U single point with density of states, 2 runs (46 atoms, 48 k-points, 324-point k-mesh for the density of states, spin-polarised): 12 to 14 min each on 16 vCPUs (AMD EPYC).", "Of these, the runs added for the analysis of the shells (methods run: r²SCAN+U) used 3.7 vCPU-hours.", "Of these, the runs added for the analysis of the band edges (methods run: r²SCAN+U) used 3.1 vCPU-hours.", "A calculation may also rest on runs that weren't added for it."]}}